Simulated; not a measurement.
{"formula": "Cr2V4O13", "space_group": "P2_1/c", "property": "band gap and magnetic moments under pressure", "method": {"name": "r²SCAN+U (U = 1 eV on Cr and 1 eV on V), from cells of slightly less and more volume with the shape and atoms relaxed, at 0 K", "program": "dft", "known_error": "In our tests of r²SCAN on nine mostly stiff crystals without moments, the gap's dE/d ln V was on average 1.0 eV from the measured one and its dE/dP 7 meV per GPa, though a soft crystal's error per GPa can be many times that, and those tests say nothing of a magnet's slopes."}, "notes": ["The remaining notes are on the crystal's structure and ground state.", "In our tests on oxides, the gap in r²SCAN with a U missed measured ones by 0.5 eV on average, and was about as often too wide as too narrow.", "r²SCAN+U can choose the wrong magnetic order, or give one to a crystal that really has none."], "values": {"gap_slope_with_pressure_meV_per_GPa": -31.8, "gap_slope_with_log_volume_eV": 1.25, "least_direct_gap_slope_with_log_volume_eV": 1.4, "log_moment_slope_with_log_volume": 0.04, "hydrostatic_bulk_modulus_GPa": 39.5}, "structure": {"cell": {"a": 8.292, "b": 9.323, "c": 14.516, "beta": 102.6}, "sites": [["Cr", "4e", 0.1896, 0.0012, 0.0156], ["Cr", "4e", 0.3127, 0.5012, 0.9921], ["V", "4e", 0.0347, 0.2106, 0.5936], ["V", "4e", 0.2464, 0.2231, 0.8293], ["V", "4e", 0.3585, 0.7388, 0.6746], ["V", "4e", 0.4575, 0.7067, 0.4081], ["O", "4e", 0.0067, 0.1144, 0.0472], ["O", "4e", 0.1131, 0.2244, 0.7171], ["O", "4e", 0.1501, 0.634, 0.9261], ["O", "4e", 0.1585, 0.1159, 0.5414], ["O", "4e", 0.1772, 0.1123, 0.9007], ["O", "4e", 0.2164, 0.6172, 0.6292], ["O", "4e", 0.2743, 0.1146, 0.3769], ["O", "4e", 0.3444, 0.6169, 0.1068], ["O", "4e", 0.3551, 0.616, 0.4751], ["O", "4e", 0.3423, 0.7103, 0.2895], ["O", "4e", 0.3574, 0.1325, 0.0855], ["O", "4e", 0.4436, 0.1615, 0.8168], ["O", "4e", 0.4897, 0.6163, 0.9514]], "relaxed_in": "r²SCAN+U (U = 1 eV on Cr and 1 eV on V)", "starting_structure": "a calculated one from the Materials Project"}, "ground_state": {"method": "r²SCAN+U", "program": "dft", "energy_above_hull_meV_per_atom": 0, "band_gap_eV": 2.19, "magnetic_order": "antiferromagnetic"}, "notes_on_the_results": {"notes": ["With 2% less and more volume (steps of 0.02 in ln V), and the shape and atoms relaxed, in the same magnetic order, the pressure changes by +0.78 and −0.80 GPa, which is a bulk modulus of 39.5 GPa. Each 1% of volume changes a by 0.46%, b by 0.16% and c by 0.55%, and the angles too.", "The r²SCAN+U gap changes by −24 meV when squeezed and by +26 meV when stretched, so dE/d ln V is 1.25 eV and dE/dP is −31.8 meV per GPa.", "The least direct gap changes by −27 meV when squeezed and by +29 meV when stretched, so its dE/d ln V is 1.40 eV and its dE/dP is −35.5 meV per GPa.", "The integral of the spin density's size, which is 0.34 μB per atom, changes by −0.09% when squeezed and by +0.08% when stretched, so d ln m/d ln V is 0.04."]}, "run_times": {"this_property": ["r²SCAN+U relaxation in a fixed cell, 7 runs (76 atoms, 36 k-points, spin-polarised): from 6.2 min to 12 min (both of those: 5 steps) on 16 vCPUs (Intel Xeon), summing to 60 min.", "r²SCAN+U single point with band energies, 3 runs (76 atoms, 36 k-points, spin-polarised): from 4.2 min (bands at 47 k-points) to 7.8 min (bands at 53 k-points) on 16 vCPUs (Intel Xeon), summing to 16 min.", "Together these used 20 vCPU-hours."]}}